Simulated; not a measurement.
{"formula": "HfO2", "space_group": "Pca2_1", "property": "infrared spectrum", "method": {"name": "r²SCAN, from the harmonic vibrations at Γ and the Born charges", "program": "dft", "known_error": "In our tests of r²SCAN on 200 measured infrared and Raman lines of 41 crystals, half of the frequencies were within 1.6% and nine in ten within 7%, soft ones worst, but no intensity was compared with a measurement."}, "notes": ["By symmetry, the optical modes are 9A2, seen in Raman spectra alone; and 8A1 + 8B1 + 8B2, seen in both Raman and infrared spectra.", "The lines are at their harmonic, transverse frequencies. Stability away from Γ wasn't calculated. Only some are described one by one, mostly the strongest. Intensities are areas, averaged over directions and for a mole of the formula as it's written. A relative one has the largest as 100. Brackets give the direction of the field that is absorbed. Only the main shares of the kinetic energy are given. A line with no motion named may still stretch bonds.", "The values leave out spin–orbit coupling.", "The remaining notes are on the crystal's structure and ground state.", "The gap in r²SCAN is typically 20 to 30% too narrow, by our tests."], "caution": "Some of these results are doubtful; see the notes after them.", "structure": {"cell": {"a": 5.247, "b": 5.03, "c": 5.059}, "sites": [["Hf", "4a", 0.0325, 0.233, 0], ["O", "4a", 0.133, 0.43, 0.3604], ["O", "4a", 0.2321, 0.9612, 0.7499]], "relaxed_in": "r²SCAN", "starting_structure": "a calculated one from the Materials Project"}, "values": {"infrared_active_lines": 24, "strongest_line_cm-1": 392, "its_intensity_km_per_mol": 556, "total_intensity_km_per_mol": 3104, "highest_polar_longitudinal_frequency_cm-1": 789, "lines": [{"frequency_cm-1": 122, "symmetry": "A1 (∥ c)", "relative_intensity": 3, "raman_active": true, "kinetic_energy": "Hf 73%, O 27%"}, {"frequency_cm-1": 160, "symmetry": "A1 (∥ c)", "relative_intensity": 17, "raman_active": true, "kinetic_energy": "O 61%, Hf 39%"}, {"frequency_cm-1": 230, "symmetry": "B2 (∥ b)", "relative_intensity": 76, "raman_active": true, "kinetic_energy": "O 83%, Hf 17%"}, {"frequency_cm-1": 273, "symmetry": "B1 (∥ a)", "relative_intensity": 75, "raman_active": true, "kinetic_energy": "O 85%, Hf 15%"}, {"frequency_cm-1": 314, "symmetry": "A1 (∥ c)", "relative_intensity": 13, "raman_active": true, "kinetic_energy": "O 89%", "motion": "stretches Hf–O"}, {"frequency_cm-1": 333, "symmetry": "A1 (∥ c)", "relative_intensity": 89, "raman_active": true, "kinetic_energy": "O 87%", "motion": "stretches Hf–O"}, {"frequency_cm-1": 382, "symmetry": "B1 (∥ a)", "relative_intensity": 95, "raman_active": true, "kinetic_energy": "O 92%", "motion": "stretches Hf–O"}, {"frequency_cm-1": 392, "symmetry": "B2 (∥ b)", "relative_intensity": 100, "raman_active": true, "kinetic_energy": "O 92%", "motion": "stretches Hf–O"}, {"frequency_cm-1": 462, "symmetry": "A1 (∥ c)", "relative_intensity": 38, "raman_active": true, "kinetic_energy": "O 97%", "motion": "stretches Hf–O"}, {"frequency_cm-1": 742, "symmetry": "B2 (∥ b)", "relative_intensity": 13, "raman_active": true, "kinetic_energy": "O 100%", "motion": "stretches Hf–O"}], "all_absorbing_lines_cm-1": [122, 127, 143, 160, 230, 235, 244, 258, 273, 314, 324, 326, 333, 380, 382, 392, 462, 488, 531, 554, 599, 639, 698, 742], "their_relative_intensities": [3, 0, 2, 17, 76, 1, 0, 5, 75, 13, 1, 0, 89, 1, 95, 100, 38, 4, 12, 2, 3, 5, 1, 13]}, "ground_state": {"method": "r²SCAN", "program": "dft", "energy_above_hull_meV_per_atom": 20, "magnetic_order": "none"}, "notes_on_the_results": {"notes": ["The second strongest line, at 382 cm⁻¹, is 95% as strong as the strongest, so a small error could make them change places.", "The Born charges, as means over directions and each element's atoms, are 5.21 for Hf and −2.60 for O.", "The remaining notes are on the crystal's structure and ground state.", "The crystal lies 20 meV per atom above another structure of this formula, a measured one (COD 1528988) in space group P2_1/c."]}, "run_times": {"this_property": ["r²SCAN DFPT Γ-point phonons, permittivity and Born charges with their ground state (12 atoms, 96 k-points): 3.4 min on 16 vCPUs (AMD EPYC)."]}}